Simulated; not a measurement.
{"formula": "BaCaMnS3", "space_group": "Cmcm", "property": "relaxed structure and formation energy", "method": {"name": "r²SCAN+rVV10", "program": "dft", "known_error": "On compounds with a large volume per atom in our tests, it missed measured formation enthalpies by 0.06 eV per atom and volumes by 1.7% on average. Its competing phases and elements may have used any of our builds. Put on one zero, their energies agreed within 0.13 meV per atom in nine of ten, but about one magnetic run in fifty ended in another state."}, "notes": ["A learned potential took the relaxation's first steps, and DFT finished it. No distortion of lower symmetry was looked for, except any that an order of spins or orbitals brings, so the crystal may be unstable against one.", "The hull is built from a list of measured and predicted phases of these elements, in the same method. Most of those were relaxed by a learned potential and then loosely by DFT, which in a few left the potential's cell as it was.", "In our tests the cohesive energies of 22 transition metals missed by 0.4 eV per atom on average, and a compound carries its elements' errors in proportion.", "A label such as S1 counts that element's sites, in the structure's order.", "Our list of phases has no other structure of this formula, so none was compared.", "Its gap is called direct or indirect in the zone of the magnetic cell, which is twice as large as the crystal's primitive cell and folds its bands.", "Without a U, the gap in r²SCAN+rVV10 of a compound with moments on an open d shell can be several times too narrow.", "r²SCAN+rVV10 can choose the wrong magnetic order, or give one to a crystal that really has none."], "caution": "Some of these results are doubtful; see the notes after them.", "values": {"formation_energy_eV_per_atom": -2.004, "energy_above_hull_meV_per_atom": 40, "cohesive_energy_eV_per_atom": 4.86, "band_gap_eV": 1.86, "gap_is_direct": true, "least_direct_gap_eV": 1.86, "density_g_per_cm3": 3.7, "volume_Å3_per_atom": 24.59, "magnetic_order": "antiferromagnetic", "kind_of_order_is_decided_in_this_method": true, "net_moment_μB_per_formula_unit": 0.0, "dimensions_of_bonding": 3, "is_polar": false, "nearest_neighbours_Å": {"Mn–S": 2.35, "Ca–S": 2.78, "Ba–S": 3.21}, "neighbours": {"Ba": "8 S (2 at 3.21, 4 at 3.24 and 2 at 3.70 Å) and 3 Mn (2 at 3.67 and 1 at 3.78 Å) [1 more S at 4.35 Å]", "Ca": "6 S (2 at 2.78 and 4 at 2.85 Å) [CaS₆ octahedron]", "Mn": "4 S (2 at 2.35 and 2 at 2.44 Å) [MnS₄ tetrahedron, angles 107 to 115°]", "S1": "2 Mn at 2.44 Å (115° apart), 2 Ca at 2.78 Å and 2 Ba at 3.21 Å", "S2": "1 Mn at 2.35 Å, 2 Ca at 2.85 Å and 3 Ba (2 at 3.24 and 1 at 3.70 Å)"}, "shortest_distances_of_other_pairs_Å": {"Ca–Mn": 3.37}, "lowest_mixture_of_other_formulas": [{"formula": "BaMnS2", "space_group": "Pnma", "share_of_atoms": 0.667, "formation_energy_eV_per_atom": -1.825, "structure_is_from": "the Materials Project"}, {"formula": "CaS", "space_group": "Fm-3m", "share_of_atoms": 0.333, "formation_energy_eV_per_atom": -2.485, "structure_is_from": "the Materials Project"}], "energy_above_that_mixture_meV_per_atom": 40}, "structure": {"cell": {"a": 4.116, "b": 13.625, "c": 10.521}, "sites": [["Ba", "4c", 0, 0.2537, 0.25], ["Ca", "4a", 0, 0, 0], ["Mn", "4c", 0, 0.5309, 0.25], ["S", "4c", 0, 0.9342, 0.25], ["S", "8f", 0, 0.3661, 0.5704]], "relaxed_in": "r²SCAN+rVV10", "before_relaxation": {"source": "a calculated one from the Open Quantum Materials Database", "space_group": "Cmcm", "cell": {"a": 4.148, "b": 13.737, "c": 10.642}, "sites": [["Ba", "4c", 0, 0.254, 0.25], ["Ca", "4a", 0, 0, 0], ["Mn", "4c", 0, 0.5321, 0.25], ["S", "4c", 0, 0.9346, 0.25], ["S", "8f", 0, 0.3672, 0.5729]]}}, "notes_on_the_results": {"notes": ["In a separate calculation of its elastic constants at 0 K, a strain lowered the structure's energy, so it came out mechanically unstable. These values are for it undistorted.", "Through its 8 S, Ba shares faces with 2 Ba, edges with 4 Ba, 6 Ca and 3 Mn, and corners with 4 Ca and 4 Mn. Through its 6 S, Ca shares edges with 6 Ba, 2 Ca and 4 Mn, and corners with 4 Ba and 2 Ca (Ca–S–Ca 142°). Through its 4 S, Mn shares edges with 3 Ba and 4 Ca, and corners with 4 Ba and 2 Mn (Mn–S–Mn 115°).", "The formation energy is relative to bcc Ba, fcc Ca, antiferromagnetic δ-Mn (lower in r²SCAN+rVV10 than its usual form) and orthorhombic S₈."]}, "run_times": {"relaxation_and_ground_state": ["The learned potential PET-OMat, first guess at the structure, which DFT may not use (12 atoms): 10 s on 4 vCPUs (AMD EPYC).", "r²SCAN+rVV10 single point, 4 runs (12 atoms, 48 k-points, spin-polarised): from 14 s to 22 s (both of those: light settings) on 4 vCPUs (AMD EPYC), summing to 67 s.", "r²SCAN+rVV10 single point, 9 runs (spin-polarised): from 8 s (24 atoms, 24 k-points, light settings) to 19 s (24 atoms, 72 k-points) on 16 vCPUs (AMD EPYC), summing to 1.8 min.", "r²SCAN+rVV10 relaxation, 2 runs (spin-polarised, 5 steps): 13 s (12 atoms, 48 k-points) and 23 s (24 atoms, 20 k-points) on 16 vCPUs (AMD EPYC).", "r²SCAN+rVV10 single point with band energies, 3 runs (24 atoms, 72 k-points, spin-polarised): from 28 s (bands at 17 k-points) to 63 s (bands at 70 k-points) on 16 vCPUs (AMD EPYC), summing to 2.2 min.", "Together these used 79 vCPU-minutes."]}}